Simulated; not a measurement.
{"formula": "In3AlAs4", "space_group": "P-43m", "property": "barrier to an ion's migration", "of": {"ion": "Al", "charge": 3, "mechanism": "interstitial", "path": "the easiest"}, "method": {"name": "HSE06 in a supercell, on paths from nudged elastic bands in the learned potential PET-MAD", "program": "The DFT code, with UPET 0.3.1 and ASE 3.30 for the paths", "known_error": "In our tests on 21 barriers of charged defects in insulators, nearly all of them vacancies, HSE06 missed the measured one by 0.16 eV on average and was too low in 17, where r²SCAN missed by 0.13 eV; none of those had a charge of over 2, for which supercells err more."}, "notes": ["The barrier is the least energy, above the lowest form of one isolated interstitial, at which the hops that were found join into an endless path. The energy to make the interstitial, its binding to other defects, and zero-point motion are left out.", "The potential's own values and the hops' lengths come from structures that the learned potential PET-MAD relaxed and DFT didn't. The potential was trained on r²SCAN, and has no notion of charge.", "HSE06 samples the supercell's whole zone with a mesh of 4 k-points.", "The search follows a limited number of forms and hops, and can miss a lower path.", "Fixed settings of the search for hops, unless a run says otherwise: BFGS relaxes the defect's forms to 0.015 eV/Å or for 150 steps, whichever comes first. A band starts with 5 to 9 images between its ends, and has springs of 1 eV/Å² and the improved tangent. FIRE moves it to 0.3 eV/Å or for 25 steps, and then, with its top image climbing and looser limits for the others, to 0.04 eV/Å or for 80 steps. A band that passes a resting place is split there. A top image that hasn't settled is then moved on its own, by BFGS. A hop is given up if its ends relax to other places, if over 0.12 eV/Å is left on its top image, or if an atom jumps over 2.2 Å between images. In a larger cell BFGS relaxes each form and saddle to 0.01 eV/Å or for 110 steps, with a saddle kept from moving along its band. Any band still running 120 minutes into the search is stopped, and so is any relaxation at 180 minutes.", "Fixed settings of DFT's correction of a hop: it takes up to 10 quasi-Newton steps, which start from the potential's force constants and move no atom over 0.2 Å. They end once the next is predicted to change the energy by under 0.02 eV, or 0.06 after the last that is allowed, and that change is added. A saddle whose first forces reach 0.15 eV/Å (rms) is also tested by a step off it, if any step is left. HSE06 takes its own such steps after the semilocal functional's, from that one's geometry and force constants wherever it has settled the cell."], "caution": "Some of these results are doubtful; see the notes after them.", "values": {"barrier_eV": 1.3, "path_crosses_the_crystal": "in all three directions", "hops_calculated_in_DFT": [{"between": "form C and form C", "length_Å": 0.81, "direction": "along ⟨110⟩", "saddle_above_the_lowest_form_eV": 1.28}, {"between": "form A and form C", "length_Å": 2.09, "direction": "along ⟨111⟩", "saddle_above_the_lowest_form_eV": 1.3}], "energy_above_the_lowest_form_eV": {"form A": 0.0, "form C": 1.26}, "neighbours_of_the_moving_ion": {"at_the_limiting_saddle": "4 As at 2.62 to 2.92 Å, 1 Al at 2.72 Å and 3 In at 2.87 to 3.03 Å", "nearest_other_atom_there": "As at 3.32 Å", "nearest_As_there_had_they_not_moved": "2.69 to 3.05 Å"}, "by_the_learned_potential_alone": {"barrier_without_size_correction_eV": 0.97, "energies_along_the_limiting_hop_without_size_correction_eV": [0.0, 0.12, 0.49, 0.83, 0.97, 0.87, 0.75], "limiting_hop_bows_by_Å": 0.0}}, "structure": {"cell": {"a": 5.972}, "sites": [["In", "3c", 0, 0.5, 0.5], ["Al", "1a", 0, 0, 0], ["As", "4e", 0.2391, 0.2391, 0.2391]], "relaxed_in": "r²SCAN+rVV10", "starting_structure": "an ordered model of a disordered alloy, made by putting other elements into a structure from the Materials Project or the Crystallography Open Database and relaxing it with the learned potential PET-OMat"}, "ground_state": {"method": "r²SCAN+rVV10", "program": "dft", "energy_above_hull_meV_per_atom": 8, "magnetic_order": "none"}, "notes_on_the_results": {"notes": ["The supercell has 64 atoms and repeats every 11.9 Å, with the crystal's lattice held. The interstitial is made by adding Al³⁺, against a uniform background charge, so no polaron goes with it. A real interstitial may take a lower charge than that. The lattice is r²SCAN+rVV10's, and HSE06's own could give another barrier. Nothing is added to HSE06 for the dispersion forces that the ground state's method has. The potential has no notion of charge, so its own energies may be those of another charge.", "As the potential relaxes it in this supercell, without DFT, the interstitial can rest in several forms. Form A is at (0.00, 0.00, 0.50), with 4 As at 2.52 Å, 2 Al at 3.07 Å and 4 In at 3.16 Å. Form B, which is 0.56 eV higher, is at (0.50, 0.50, 0.50), with 4 As at 2.63 Å and 6 In at 3.14 Å. Form C, which is 0.76 eV higher, is at (0.20, 0.20, 0.70), with 3 As at 2.64 to 2.68 Å, 1 Al at 2.69 Å and 3 In at 2.78 to 2.87 Å.", "The barrier isn't corrected for the strain between the defect and its periodic copies, which is often worth 0.1 eV. The potential's correction, from a cell of 256 atoms (20.7 Å), wasn't applied, since the potential is too far from HSE06 here.", "For comparison, r²SCAN+rVV10 by the DFT code puts the limiting saddle 1.22 eV above the same form of the interstitial, in the same supercell, where HSE06 has 1.30.", "On the interstitial and the saddle as r²SCAN+rVV10 had relaxed them, HSE06 found forces of 0.03 and 0.05 eV/Å (rms), so small that the gain from relaxing was only estimated.", "In the supercell the potential has 0.97 eV for the saddle that limits its own easiest path, and on the same structures, with no atom moved, a second potential, PET-OMat, has 0.89 eV.", "The remaining notes are on the crystal's structure and ground state.", "At its size, the gap in r²SCAN+rVV10 is typically 20 to 40% too narrow, by our tests, and can be under half the real one."]}, "run_times": {"this_property": ["HSE06 single point (8 atoms, 54 k-points): 14 s on 16 vCPUs (AMD EPYC).", "HSE06 single point, 4 runs (65 atoms, 4 k-points, charged cell): 67 to 82 s each on 32 vCPUs (AMD EPYC), summing to 4.8 min.", "r²SCAN+rVV10 single point, 3 runs: from 5 s (8 atoms, 54 k-points) to 62 s (65 atoms, 4 k-points, charged cell) on 4 vCPUs (AMD EPYC), summing to 2.1 min.", "r²SCAN+rVV10 single point, 15 runs (65 atoms, 4 k-points, charged cell): 12 to 24 s each on 16 vCPUs (AMD EPYC), summing to 4.7 min.", "The learned potential PET-MAD, relaxations and nudged elastic bands for an interstitial's hops (65 atoms, at least 3 paths, minima and saddles relaxed again with 257 atoms): 3.0 min on 16 vCPUs (Intel Xeon).", "The learned potential PET-MAD, finite-difference Hessian to precondition DFT's steps, 4 runs (65 atoms): 42 to 57 s each on 4 vCPUs (Intel Xeon), summing to 3.2 min.", "Together these used 5.1 vCPU-hours."]}}